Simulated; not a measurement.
{"formula": "MgHgTe2", "space_group": "P-4m2", "property": "piezoelectric response", "method": {"name": "r²SCAN+rVV10, from the Berry phases and stresses of strained cells, the Born charges and the vibrations at Γ, at 0 K, with the response to a field in r²SCAN", "program": "dft", "known_error": "In our tests of r²SCAN on three crystals like wurtzite, d₃₃ was 2 to 20% from the measured one, and a soft crystal's coefficients, or those whose electrons' and atoms' parts largely cancel, can be much further off."}, "notes": ["The coefficients are the independent ones of one domain, in Voigt's notation, with x along a and y in the plane of a and b. e is for a held strain, and d for a free crystal. Both change sign in the inverted crystal.", "The values leave out spin–orbit coupling.", "The remaining notes are on the crystal's structure and ground state.", "Without spin–orbit coupling, a narrow gap in r²SCAN+rVV10 of a compound of Sb, Te, Hg or Tl can be too wide as well as too narrow.", "With spin–orbit coupling a gap in r²SCAN+rVV10 is usually too narrow, so it needn't be nearer the real one than the gap without."], "caution": "Some of these results are doubtful; see the notes after them.", "structure": {"cell": {"a": 4.606, "c": 6.416}, "sites": [["Mg", "1a", 0, 0, 0], ["Hg", "1c", 0.5, 0.5, 0.5], ["Te", "2g", 0, 0.5, 0.2432]], "relaxed_in": "r²SCAN+rVV10", "starting_structure": "a calculated one from the Open Quantum Materials Database"}, "values": {"largest_longitudinal_e_C_per_m2": 0.13, "largest_longitudinal_d_pC_per_N": 3.5, "largest_shear_d_pC_per_N": 8.4, "size_of_hydrostatic_d_pC_per_N": 0.0, "largest_longitudinal_g_mV_m_per_N": 29.7, "largest_thickness_coupling_k2_percent": 0.2, "largest_shear_thickness_coupling_k2_percent": 0.7, "largest_clamped_film_e31f_C_per_m2": 0.16, "largest_harvesting_figure_GPa": 0.25, "e_C_per_m2": {"e15": -0.09, "e31": -0.16}, "d_pC_per_N": {"d15": -5.0, "d31": -4.2}, "elastic_constants_GPa": {"C11": 63.2, "C12": 25.0, "C13": 35.3, "C33": 48.6, "C44": 18.4, "C66": 7.8}}, "ground_state": {"method": "r²SCAN+rVV10", "program": "dft", "energy_above_hull_meV_per_atom": 15, "magnetic_order": "none"}, "notes_on_the_results": {"notes": ["The longitudinal e is largest in size along (x, y, z) = (0.82, 0.00, 0.58), at −0.13 C/m². Of that, +0.73 comes from the electrons with the atoms held, and −0.86 from the atoms' shifts.", "A plate's most nearly longitudinal thickness vibration has a coupling k² of up to 0.2%, with the plate's normal along (x, y, z) = (0.79, 0.00, 0.61). Along it, the static permittivity with the cell held is 13.3, and the stiffness against stretching is 65 GPa. A shear thickness vibration's k² is up to 0.7%, with the normal along (x, y, z) = (0.48, 0.48, 0.73). Its motion is along (x, y, z) = (0.71, −0.71, 0.00), with an e of 0.13 C/m² in size and a stiffness at zero field of 18.7 GPa. The static permittivity along that normal is 12.8.", "In a film that its substrate holds in the plane, the transverse coefficient e₃₁,f, which is the charge on its faces for a stretch in the plane, is up to 0.16 C/m² in size, with the film's normal along c. With that normal, e₃₁,f is −0.16 C/m² for a stretch along (x, y, z) = (1.00, 0.00, 0.00), against +0.16 for one across that. Of the −0.16, +0.61 comes from the electrons with the atoms held, and −0.77 from the atoms' shifts, to which the vibration at 103 cm⁻¹ (58% Hg and 41% Te, by kinetic energy) gives −0.48. The harvesting figure e₃₁,f²/ε is up to 0.25 GPa, with the normal along c, where the film's relative permittivity is 11.4.", "In size, the largest longitudinal d is 3.5 pC/N, along (x, y, z) = (0.82, 0.00, 0.58). The largest voltage coefficient g of a plate with electrodes on its faces, which is d over the free crystal's permittivity, both along its normal, is 29.7 mV m/N, along (x, y, z) = (0.80, 0.00, 0.61). The largest shear coefficient of any cut is 8.4 pC/N in size, with the field along c, and the shear in the plane normal to the field. The crystal isn't polar, so an equal pressure on all sides gives no polarisation.", "The electrons' and the atoms' parts largely cancel, so e and the figures that follow from it are rough."]}, "run_times": {"this_property": ["r²SCAN+rVV10 finite-difference Γ-point phonons with their ground state (4 atoms, 150 k-points): 18 s on 16 vCPUs (AMD EPYC).", "r²SCAN DFPT permittivity and Born charges with their ground state (4 atoms, 150 k-points, 700-point k-mesh for the density and further k-points of its own for the field's response): 96 s on 4 vCPUs (AMD EPYC).", "r²SCAN+rVV10 single point with Berry-phase polarisation, 5 runs (4 atoms, 245 k-points): 10 to 15 s each on 4 vCPUs (AMD EPYC), summing to 61 s.", "Together these used 15 vCPU-minutes."]}}